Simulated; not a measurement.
{"formula": "CaCo2SbN", "space_group": "Cmcm", "property": "plasma frequency and Fermi velocity", "method": {"name": "r²SCAN", "program": "The DFT code and BoltzTraP2 26.3.1", "known_error": "In our tests on 28 metals, its plasma frequencies missed the measured ones by 13% in the median and were mostly too high, most of all in the magnets Fe and FeSn, at 1.7 and 2.6 times the measured."}, "notes": ["BoltzTraP2 interpolated the bands from 565 irreducible k-points. The sums over the Fermi surface are at 300 K, without spin–orbit coupling. The plasma frequency is Drude's, unscreened. All electrons are taken to have one mean free path λ, which isn't calculated. Correlations that make electrons heavier are left out.", "These are the figures of the magnetic order that is given, and can change much with that order.", "The remaining notes are on the crystal's structure and ground state.", "r²SCAN can give a metal moments that are too large, or that the real one lacks, and can choose the wrong order.", "r²SCAN puts the magnetic metals Cr, Fe and Co too low in energy beside many of their compounds, so this crystal's energy above the hull may be too high."], "caution": "Some of these results are doubtful; see the notes after them.", "structure": {"cell": {"a": 3.869, "b": 11.712, "c": 6.872}, "sites": [["Ca", "4c", 0, 0.4615, 0.25], ["Co", "8f", 0, 0.1437, 0.0587], ["Sb", "4c", 0, 0.7349, 0.25], ["N", "4a", 0, 0, 0]], "relaxed_in": "r²SCAN", "starting_structure": "a calculated one from the Alexandria database"}, "values": {"plasma_frequency_eV": 1.33, "rms_fermi_velocity_1e5_m_per_s": 2.13, "resistivity_times_mean_free_path_1e-16_ohm_m2": 68.6, "lowest_plasma_frequency_eV": 1.18, "highest_plasma_frequency_eV": 1.57, "resistivity_times_mean_free_path_along_best_axis_1e-16_ohm_m2": 54.1, "resistivity_times_mean_free_path_along_worst_axis_1e-16_ohm_m2": 79.9}, "ground_state": {"method": "r²SCAN", "program": "dft", "energy_above_hull_meV_per_atom": 36, "magnetic_order": "antiferromagnetic"}, "notes_on_the_results": {"notes": ["The plasma frequency is 1.57 eV along c, 1.20 along b and 1.18 along a, with a root mean square of 1.33. On their own k-mesh, these sums have 0.23 states per eV and atom at the Fermi level.", "The resistivity times λ is 54.1 × 10⁻¹⁶ Ω m² along c, 78.7 along a and 79.9 along b, with a harmonic mean of 68.6.", "In this method it has few carriers, whose number rests on a slight overlap of the bands, so these figures are only rough."]}, "run_times": {"this_property": ["r²SCAN single point with band energies, 5 runs (10 atoms, 800 k-points, spin-polarised): from 37 s (bands at 99 k-points) to 68 s (bands at 320 k-points) on 16 vCPUs (AMD EPYC), summing to 4.7 min.", "BoltzTraP2, band interpolation and Boltzmann transport, 3 runs (10 atoms, 10 bands): from 4 s (99 irreducible k-points) to 5 s (565 irreducible k-points) on 4 vCPUs (AMD EPYC), summing to 13 s.", "Together these used 76 vCPU-minutes."]}}